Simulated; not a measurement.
{"formula": "Gd(SH)2Cl", "space_group": "P2_1/m", "property": "orbital make-up of the electronic states", "method": {"name": "r²SCAN+rVV10, with Löwdin's projections of the states", "program": "our DFT code", "known_error": "In our tests on 61 crystals, our DFT code and VASP agreed within 0.05 eV on a centre and 1 point on a share nine times in ten, but another choice of orbitals often changes a share by 10 to 60% of itself, and typically moves a centre by 0.1 eV, or by 0.3 for an early metal's d and 0.7 for a metal's p."}, "notes": ["Our DFT code projects the states on free atoms' orbitals, made orthogonal by Löwdin's method, and our own script averages over energy, so counts and shares are approximate.", "A shell's centre is the mean energy of the middle 80% of its filled states, over all its element's atoms, and its marks are the means around their 10% and 90% points. Its count includes its share of the bonds, so a formally empty shell has one too.", "r²SCAN puts Gd's filled 4f states about 3 eV too high, and its empty ones too low.", "Energies are from the valence-band top, and states are counted down to −12 eV, or −17 for Gd 5d, S 3p and Cl 3p. A shell may have gaps between its marks, so its centre is a mean and needn't be a level. Weight in a distant band can pull a mark far out, and the centre too.", "The shares of the highest filled and the lowest empty state are means over any states that are degenerate with them. Those within 0.3 eV can differ, since a flatter band nearby can outweigh that state.", "The rest of the states lies in shells that aren't named, such as most elements' outer s, or in no orbital, as between the atoms. Most metals' empty p shells aren't projected on, so their neighbours' counts and shares take in part of that weight.", "The d shell of Gd is wide enough to take in part of the neighbours' states, so its weight in the filled states can be too high.", "These states are calculated without spin–orbit coupling, which would split Gd 4f.", "The remaining notes are on the crystal's structure and ground state.", "The gap in r²SCAN+rVV10 is typically 20 to 30% too narrow, by our tests.", "r²SCAN+rVV10 can choose the wrong magnetic order, or give one to a crystal that really has none."], "caution": "The crystal's structure or ground state is in some doubt; see the notes after the results.", "structure": {"cell": {"a": 7.546, "b": 4.189, "c": 7.71, "beta": 120.81}, "sites": [["Gd", "2e", 0.1706, 0.25, 0.3359], ["H", "2e", 0.2683, 0.25, 0.8985], ["H", "2e", 0.6271, 0.25, 0.2289], ["S", "2e", 0.101, 0.25, 0.9171], ["S", "2e", 0.8146, 0.25, 0.3973], ["Cl", "2e", 0.5848, 0.25, 0.6924]], "relaxed_in": "r²SCAN+rVV10", "starting_structure": "a calculated one, made by putting other elements into a structure from the Materials Project or the Crystallography Open Database and relaxing it with the learned potential PET-OMat"}, "values": {"filled_shells": {"Gd 5d": {"electrons_per_atom": 1.7, "centre_eV": null, "lower_mark_eV": null, "upper_mark_eV": -1.0}, "Gd 4f": {"electrons_per_atom": 7.1, "centre_eV": -4.46, "lower_mark_eV": -4.5, "upper_mark_eV": -4.3}, "H 1s": {"electrons_per_atom": 0.5, "centre_eV": -4.9, "lower_mark_eV": -5.8, "upper_mark_eV": -2.7}, "S 3p": {"electrons_per_atom": 4.6, "centre_eV": -2.52, "lower_mark_eV": -5.5, "upper_mark_eV": -0.6}, "Cl 3p": {"electrons_per_atom": 5.4, "centre_eV": -3.11, "lower_mark_eV": -4.3, "upper_mark_eV": -1.6}}, "shares_within_0.3_eV_of_the_valence_band_top_percent": {"S 3p": 86, "Cl 3p": 7, "Gd 5d": 4, "Gd 4f": 1, "the rest": 2}, "shares_within_0.3_eV_of_the_conduction_band_bottom_percent": {"Gd 4f": 97, "Gd 5d": 1, "S 3p": 1, "the rest": 1}, "shares_of_the_highest_filled_state_percent": {"S 3p": 87, "Cl 3p": 8, "Gd 5d": 2, "Gd 4f": 1, "the rest": 2}, "shares_of_the_lowest_empty_state_percent": {"Gd 4f": 92, "H 1s": 3, "Gd 5d": 2, "S 3p": 1, "the rest": 3}, "other_spins_edge_below_the_valence_band_top_eV": 0.01, "other_spins_edge_above_the_conduction_band_bottom_eV": 0.09, "top_and_bottom_have_opposite_spins": false}, "ground_state": {"method": "r²SCAN+rVV10", "program": "our DFT code", "energy_above_hull_meV_per_atom": 0, "magnetic_order": "ferromagnetic", "kind_of_order_is_decided_in_this_method": false}, "notes_on_the_results": {"notes": ["Part of Gd 5d lies far down, among the s bands, which pull its lower mark down to −12.8 eV, and can pull its centre too, which comes out at −3.79 eV, so neither is given as a value.", "The remaining notes are on the crystal's structure and ground state.", "The crystal's strongest bonds, judged by their lengths, formed layers before its relaxation, and now form a three-dimensional network.", "The magnetic order is undecided, since the lowest states are too close to rank with confidence."]}, "run_times": {"this_property": ["Our DFT code, r²SCAN+rVV10 single point with density of states (12 atoms, 96 k-points, 1,053-point k-mesh for the density of states, spin-polarised): 49 s on 16 vCPUs (Intel Xeon)."]}}